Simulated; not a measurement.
{"step": "O–H → H on another O, sought towards the channel's middle, in a cell of charge +1", "site": "one of the stack's own O atoms", "place": "5.8 Å into the amorphous HfO₂ from interface 1, amorphous InGa₃Zn₂O₈ under amorphous HfO₂", "stack": "amorphous HfO₂ on amorphous InGa₃Zn₂O₈", "series": ["a proton's hop in amorphous HfO₂, towards the channel's middle, in a stack of amorphous HfO₂ on amorphous InGa₃Zn₂O₈, by its depth at interface 1, amorphous InGa₃Zn₂O₈ under amorphous HfO₂"], "model": "The clean cell has 260 atoms and is 11.0 × 11.0 Å in the plane. It repeats 14 Å of amorphous InGa₃Zn₂O₈ and 12 Å of amorphous HfO₂, with no vacuum. The periodic stack has 14 Å of amorphous InGa₃Zn₂O₈ and 12 Å of amorphous HfO₂, with two abrupt interfaces and no hydrogen. Both glasses were melted and quenched together, with walls to keep their cations from mixing, on the learned potential NEP89, and then annealed on the learned potential PET-MAD, while a restraint kept the layers from polarising along the normal. This one was chosen from 8 that r²SCAN relaxed, by their energies, gaps, built-in fields and odd coordinations. It was quenched as InGaZnO₄, and Ga then replaced half of the In, evenly in depth and on the sites with fewer neighbours. r²SCAN aged it by keeping whichever of 601 local disturbances lowered it, and relaxed its atoms and its period at a fixed area. The glass rearranged on that replacement, with atoms moving by up to 2.3 Å, so a site may have other neighbours than in the InGaZnO₄ stack. It is one model of many possible local structures.", "method": "Plane-wave PAW DFT in our DFT code, with waves that fade out about a cutoff of 510 eV and end at 561, the one k-point (¼, ¼, ¼) and 0.01 eV of Gaussian smearing. A model of springs sketched routes for this step, with its possible partners and the sides from which they meet. A learned potential followed those, and proposed 2 routes. The meta-GGA r²SCAN took a single point at each one's top, and relaxed the ends of each, with all atoms free in a fixed lattice. It ran a climbing-image nudged elastic band of five inner images on 1 of them. The screened hybrid HSE06 then relaxed that route's ends and band again. The values in the double range-separated hybrid HISS are single points on HSE06's structures. A charge's periodic images are removed by this study's own solution of Komsa and Pasquarello's model for layered dielectrics. A band edge is the bulk's in the same functional, lined up by the potential in its layer. Every functional's start, top and end were solved with a search for lower electronic states. This is one step at one site of one model, and another mechanism can be lower. The energies have no vibrations, tunnelling or temperature.", "known_errors": "Against 10 measured activation energies of H₂'s reaction with dangling bonds and of the H's loss, with zero-point terms, HSE06 was 0.35 eV off on average (16% of their size). That missed our marks, but beat predicting no change between like cases. The others' mean misses were: HISS 0.36 eV (17%), r²SCAN 0.39 eV (18%). At the Si and Ge of a channel, its barriers counted from H₂ in the gas were on average 0.33 eV too low (21%), and its energies to free an H atom 0.48 eV too high (18%). Some of the measured barriers count from H₂ dissolved in the oxide, which could move that first error by 0.1 eV (6%) either way. Those are all in Si, SiGe, SiC or SiO₂, and no other material's, passivant's or step's energy was checked. In 162 cases drawn at random, a wider search from another seed found a top over 0.1 eV lower in r²SCAN for 11, by up to 1.05 eV (65% of its barrier). In 124 cases, VASP's r²SCAN barrier on the same structures differed by 0.01 eV on average (0.9%).", "notes": ["In HSE06 the program warned that an end may lie above its minimum, which would make the barrier from it too low.", "In r²SCAN another route's start, with the reactants placed otherwise, lies 0.26 eV under this one's, so the barrier from there is that much higher."], "conventions": "The reaction energy is the end's less the start's. Each is this route's own local minimum, with the reactants or the products side by side, and their lowest form can lie well under it. Atoms keep their numbers in the clean stack, but for added ones and the site's own H, which follow those, and z runs across the layers. Each near atom is given in one periodic image, so a bond may cross the cell's edge. An IAO charge is an atom's charge in our DFT code's intrinsic atomic orbitals. This thin cell's gap is wider than the bulk's, so it can hold a carrier on atoms that it would leave in a thick layer.", "bonds_in_HSE06": {"broken": ["O73–Hf164", "Hf178–O242", "O221–H261"], "formed": ["O88–H261", "Hf163–O232"]}, "barrier_eV": {"HSE06": 0.37, "HISS": 0.35, "r²SCAN": 0.44}, "reverse_barrier_eV": {"HSE06": 0.32, "HISS": 0.34, "r²SCAN": 0.36}, "reaction_energy_eV": {"HSE06": 0.05, "HISS": 0.01, "r²SCAN": 0.08}, "agreement_of_the_functionals": {"spread_of_the_barrier": "0.09 eV, or 24% of HSE06's barrier", "all_give_the_reaction_energy_one_sign": true}, "paths": {"HSE06": {"distance_along_it_angstrom": [0.0, 1.25, 2.23, 3.37, 4.43, 5.54, 6.58], "uncorrected_energy_eV": [0.0, -0.02, 0.01, 0.39, 0.13, 0.2, 0.05], "lengths_angstrom": {"O73–Hf164": [2.32, 2.22, 2.2, 2.21, 2.43, 2.73, 3.08], "O88–H261": [2.6, 2.39, 2.13, 1.21, 0.97, 0.97, 0.97], "Hf163–O232": [2.85, 2.76, 2.66, 2.58, 2.44, 2.51, 2.53], "Hf178–O242": [2.5, 2.33, 2.14, 2.12, 2.12, 2.44, 2.9], "O221–H261": [0.98, 0.98, 0.98, 1.21, 2.35, 2.79, 3.02]}}, "r²SCAN": {"distance_along_it_angstrom": [0.0, 1.18, 2.26, 3.27, 4.28, 5.37, 6.52], "uncorrected_energy_eV": [0.0, 0.03, 0.12, 0.46, 0.18, 0.22, 0.08], "lengths_angstrom": {"O73–Hf164": [2.31, 2.23, 2.2, 2.21, 2.42, 2.64, 3.04], "O88–H261": [2.6, 2.41, 2.06, 1.22, 0.97, 0.97, 0.97], "Hf163–O232": [2.84, 2.75, 2.64, 2.56, 2.42, 2.49, 2.53], "Hf178–O242": [2.47, 2.32, 2.14, 2.13, 2.1, 2.36, 2.85], "O221–H261": [0.98, 0.98, 0.98, 1.21, 2.31, 2.73, 3.01]}}}, "hydrogen's_vibrations_in_r²SCAN": {"moving_atoms_with_all_others_held": ["H261"], "harmonic_modes_per_cm": {"start": [739, 1121, 3316], "top": ["841i", 1141, 1691], "end": [701, 843, 3497]}, "zero_point_energy_to_add_eV": {"barrier": {"H": -0.145, "D": -0.103}, "reverse_barrier": {"H": -0.137, "D": -0.097}, "reaction_energy": {"H": -0.008, "D": -0.006}}}, "rates": {"about": "Estimates as (kT/h) exp(−barrier/kT), with any zero-point term above, and with no entropy or tunnelling. They are for atoms that already lie as at that end, so the supply of a reactant isn't in them. A barrier under 0.15 eV has none, nor has a path with no top between its ends, or an end that is held or that lies over a dip. The isotope ratio is from the harmonic partition functions of the modes above. An error of 0.1 eV is a factor of 18 at 125 °C, and of 6 at 400 °C.", "forward at 125 °C": {"log10_per_second": {"HSE06": 10.1, "HISS": 10.3, "r²SCAN": 9.2}, "spread_in_decades": 1.1, "rate_over_that_with_D_for_every_moving_H": 3.8}, "forward at 400 °C": {"log10_per_second": {"HSE06": 11.5, "HISS": 11.6, "r²SCAN": 10.9}, "spread_in_decades": 0.7, "rate_over_that_with_D_for_every_moving_H": 2.3}, "reverse at 125 °C": {"log10_per_second": {"HSE06": 10.6, "HISS": 10.3, "r²SCAN": 10.1}, "spread_in_decades": 0.5, "rate_over_that_with_D_for_every_moving_H": 3.6}, "reverse at 400 °C": {"log10_per_second": {"HSE06": 11.8, "HISS": 11.6, "r²SCAN": 11.5}, "spread_in_decades": 0.3, "rate_over_that_with_D_for_every_moving_H": 2.4}}, "electrons_in_HSE06": {"gap of amorphous InGa₃Zn₂O₈, eV": 2.86, "start": {"iao_charges": {"H261": 0.36, "O88": -0.76, "O221": -0.76}}, "top": {"iao_charges": {"H261": 0.36, "O88": -0.77, "O221": -0.78}}, "end": {"iao_charges": {"H261": 0.39, "O88": -0.77, "O221": -0.76}}}, "ends_in_HSE06": {"start": [{"atom": "H261", "bonds_angstrom": {"O221": 0.976}}, {"atom": "O88", "bonds_angstrom": {"Hf178": 2.047, "Hf164": 2.091, "Hf163": 2.102}, "bond_angles_degrees": [101.9, 109.3, 141.8]}, {"atom": "O221", "bonds_angstrom": {"H261": 0.976, "Hf164": 2.161, "Hf167": 2.313, "Hf176": 2.536}, "bond_angles_degrees": [94.8, 95.7, 99.2, 107.1, 115.5, 144.7]}], "end": [{"atom": "H261", "bonds_angstrom": {"O88": 0.97}}, {"atom": "O88", "bonds_angstrom": {"H261": 0.97, "Hf178": 2.196, "Hf164": 2.284, "Hf163": 2.306}, "bond_angles_degrees": [94.2, 99.5, 105.0, 106.8, 115.3, 133.1]}, {"atom": "O221", "bonds_angstrom": {"Hf164": 1.968, "Hf167": 2.183, "Hf176": 2.272}, "bond_angles_degrees": [102.5, 107.6, 138.6]}]}, "near_atoms_in_HSE06_angstrom": {"start": {"H261": [-0.49, 0.84, 1.5], "O221": [-1.35, 0.86, 1.04], "O88": [0.91, 0.25, -0.6], "Hf164": [-0.56, 1.72, -0.78], "O202": [1.16, 0.44, 1.98], "Hf167": [-2.21, -1.22, 0.49], "O92": [-0.62, -1.96, 1.56], "Hf163": [2.43, -0.42, 0.68], "O117": [-0.13, 0.94, -2.78], "O248": [0.7, 2.76, 0.46], "O252": [1.94, -2.23, -0.33], "Hf178": [1.71, -0.13, -2.44], "O201": [-2.06, -0.07, -1.25], "Hf166": [0.11, -0.95, 3.15], "O139": [-1.62, -2.88, -0.63], "O137": [0.83, -2.01, -2.88], "O97": [3.42, 0.04, -1.1], "O198": [-2.14, 3.11, -0.69], "Hf153": [1.91, 2.4, 2.22], "O126": [-0.92, 0.76, 3.67], "O254": [-3.19, -0.62, 2.17], "O73": [0.26, 3.55, -1.94], "Hf176": [-2.88, 1.24, 3.03], "O242": [3.61, -1.76, -2.56], "O131": [-3.75, 2.34, 1.48], "O232": [4.48, -2.36, 0.27]}, "top, those over 0.1 Å from the start": {"H261": [0.0, 0.0, 0.0], "O221": [-1.11, 0.34, 0.34], "O88": [1.05, 0.18, -0.57], "Hf164": [-0.45, 1.91, -0.81], "O202": [1.31, 0.36, 1.98], "Hf167": [-2.22, -1.37, 0.46], "O92": [-0.59, -2.09, 1.56], "Hf163": [2.6, -0.52, 0.68], "O117": [-0.27, 0.84, -2.61], "O201": [-2.56, -0.87, -1.61], "Hf166": [0.09, -0.9, 3.05], "O139": [-1.65, -3.06, -0.6], "O137": [0.57, -2.02, -2.87], "O97": [3.55, -0.07, -1.14], "O126": [-0.92, 0.81, 3.56], "O254": [-3.04, -0.59, 2.19], "Hf176": [-2.93, 1.24, 3.17], "O242": [3.14, -1.74, -2.82], "O131": [-3.68, 2.3, 1.54], "O232": [4.4, -2.33, 0.34]}, "end, those over 0.1 Å from the start": {"H261": [0.4, -1.03, -0.37], "O221": [-1.55, 0.66, 1.19], "O88": [0.74, -0.13, -0.48], "Hf164": [-0.83, 1.53, -0.42], "O202": [1.32, 0.33, 1.99], "Hf167": [-2.34, -1.28, 0.6], "Hf163": [2.65, -0.54, 0.75], "O117": [-0.2, 0.94, -2.57], "O248": [0.71, 2.6, 0.36], "Hf178": [1.62, -0.02, -2.49], "O201": [-2.15, -0.17, -1.19], "Hf166": [0.04, -0.87, 3.08], "O137": [0.92, -1.97, -2.86], "O97": [3.33, 0.01, -1.16], "O254": [-3.41, -0.69, 2.23], "O73": [0.38, 3.82, -2.1], "O242": [3.83, -1.89, -2.47], "O232": [4.47, -2.25, 0.34]}}, "run_times": ["r²SCAN relaxation in our DFT code (260 atoms): 227 s on 16 vCPUs (AMD EPYC).", "r²SCAN single point with a search for lower states in our DFT code, 4 runs (260 to 261 atoms): 201 to 287 s each on 32 vCPUs (AMD EPYC).", "sketches of the reaction's routes from a model of springs: 5 s on 2 vCPUs (AMD EPYC).", "searches for saddles and their ends with a learned potential, and not DFT (261 atoms): 19 s on one shared H100.", "r²SCAN single point in our DFT code, 2 runs (261 atoms): 102 to 103 s each on 16 vCPUs (AMD EPYC).", "r²SCAN relaxation of a reaction's end in our DFT code, 4 runs (261 atoms): 170 to 252 s each on 16 vCPUs (AMD EPYC).", "r²SCAN elastic band in our DFT code (261 atoms): 773 s on 32 vCPUs (AMD EPYC).", "HSE06 relaxation in our DFT code (260 atoms): 405 s on 32 vCPUs (AMD EPYC).", "HSE06 single point with a search for lower states in our DFT code (260 atoms): 1,134 s on 32 vCPUs (AMD EPYC).", "HSE06 relaxation of a reaction's end in our DFT code (261 atoms): 20 s on one H100.", "HSE06 relaxation of a reaction's end in our DFT code (261 atoms): 21 s on one H200.", "HSE06 elastic band in our DFT code (261 atoms): 133 s on one H200.", "HSE06 single point with a search for lower states in our DFT code, 3 runs (261 atoms): 61 to 68 s each on one H200.", "HISS single point with a search for lower states in our DFT code, 3 runs (261 atoms): 79 to 92 s each on one H200.", "HISS single point with a search for lower states in our DFT code (260 atoms): 1,857 s on 32 vCPUs (Intel Xeon).", "r²SCAN displacements of hydrogen in our DFT code, 3 runs (261 atoms): 346 to 525 s each on 16 vCPUs (AMD EPYC, Intel Xeon)."]}